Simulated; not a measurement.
{"formula": "Y13Ag2", "space_group": "P-1", "property": "Bader charges", "method": {"name": "r²SCAN, with Bader's analysis of the density", "program": "our DFT code", "known_error": "In our tests on over 100 crystals, our DFT code's and VASP's mean charges of an element differed by 0.01 e in the median, and by about 0.3 e at most, in perchlorates, where our DFT code's match a calculation with all the electrons."}, "notes": ["Sites are numbered by element in the order of the structure's list, and are given only where an element's atoms differ by 0.05 e or more.", "A Bader charge is not an oxidation state: in a salt it's usually smaller, and in an alloy it also counts how the atoms share the space.", "Our own script averages the atoms' charges, and gives any maximum of the density on a bond between two like atoms of a non-metal or metalloid to those atoms.", "Electrons between the atoms, as in an electride, count as an atom's unless the density has a maximum there.", "The remaining notes are on the crystal's structure and ground state.", "r²SCAN can give a metal moments that are too large, or that the real one lacks, and can choose the wrong order."], "values": {"mean_charges_e": {"Y": 0.36, "Ag": -2.29}, "charges_of_unlike_sites_e": {"Y1": 0.29, "Y2": 0.51, "Y3": -0.22, "Y4": 0.62, "Y5": 0.04, "Y6": 0.61, "Y7": 0.65}, "mean_basin_volumes_Å3": {"Y": 29.2, "Ag": 39.8}, "electrons_outside_the_atoms_per_formula_unit": 0.12}, "structure": {"cell": {"a": 6.712, "b": 8.587, "c": 8.901, "alpha": 65.96, "beta": 79.37, "gamma": 83.08}, "sites": [["Y", "1a", 0, 0, 0], ["Y", "2i", 0.1127, 0.477, 0.7277], ["Y", "2i", 0.1957, 0.2343, 0.1453], ["Y", "2i", 0.2422, 0.952, 0.574], ["Y", "2i", 0.3135, 0.6605, 0.9642], ["Y", "2i", 0.3708, 0.4074, 0.3905], ["Y", "2i", 0.4921, 0.8576, 0.2089], ["Ag", "2i", 0.0613, 0.7719, 0.3828]], "relaxed_in": "r²SCAN", "starting_structure": "a calculated one from the Alexandria database"}, "ground_state": {"method": "r²SCAN", "program": "our DFT code", "energy_above_hull_meV_per_atom": 78, "magnetic_order": "ferromagnetic"}, "notes_on_the_results": {"notes": ["The density has maxima away from the nuclei, whose 0.12 electrons per formula unit belong to no atom."]}, "run_times": {"this_property": ["Our DFT code, r²SCAN single point with Bader charges (15 atoms, 210 k-points, spin-polarised): 2.8 min on 16 vCPUs (AMD EPYC)."]}}